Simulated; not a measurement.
{"material": "amorphous SiO₂/largely crystalline HfO₂ with an oxide layer of 75% Dy and 25% Ti", "family": "dipole layers between amorphous silica and largely crystalline hafnia", "design": {"dopant": "Dy", "codopant": "Ti", "share": 25}, "added_cations_1e14_per_cm2": {"Dy": 5.44, "Ti": 1.81}, "method": "Learned potentials made this structure. NEP89 quenched the two films, and PET-MAD relaxed them, and then, with every mass set to 25 u, melted the middle of the stack at 5000 K, held it at 3200 K for 4.5 ps, cooled it to 1400 K in 9 ps and then to 100 K, and relaxed it. r²SCAN in our DFT code at 500 eV (PAW, Γ point, dipole correction) then relaxed it for up to 12 steps, towards 0.12 eV/Å. Atoms tagged 0 stayed where the potentials put them, and those tagged 2 moved as one body. The undoped stacks' and crystalline oxides' values were calculated beforehand in our DFT code, with the same PAW files. A threshold shift is the vacuum step of a blank, which is the same stack with a layer of HfO₂, less this stack's. The learned potential is poor for open 4f shells, so it melted Y in place of Dy, and only the DFT relaxation tells the two apart. There Dy is trivalent, with its 4f electrons held in the core, so their levels are left out of the gap.", "check_against_measurements": "This method missed its check: for six elements, differences between mean shifts were 0.32 V off, where 0.25 was allowed and predicting no change gives 0.44. That supports a large change's direction, and not its size. The other quantities are unchecked. Measured with Dy alone, in other stacks: about −0.25 V from a 1 nm cap, of which an unknown share reached the interface (Van Elshocht et al., Journal of Vacuum Science and Technology B 27, 209, 2009). Measured with Ti alone, in other stacks: about +0.25 V for 1 nm of its oxide (Maeng et al., Applied Physics Letters 96, 082905, 2010).", "limits": "There is no silicon channel, gate metal or fixed charge, and the layer was put at the interface by hand. The potentials have no explicit long-range electrostatics. PET-MAD's energies favour large dipoles more than r²SCAN's do, so it probably exaggerates differences between layers. The slab's free faces can set its gap. The melt's height is fixed by an assumed volume for each oxide, which the added thickness mostly repeats.", "note": "This is one small glass. Its step scatters from glass to glass by 0.6 to 1.2 V, depending on the layer, so only the mean of many is a prediction. A state's shares are as our DFT code divides it among the atoms, and another division would give other shares.", "caution": "Some of these results are doubtful; see the notes after them.", "zero_of_the_shifts": "The blank only adds HfO₂ to HfO₂, which should shift nothing, yet its vacuum step lies 0.26 ± 0.05 V from that of the stack with no layer, for an unknown cause. So the zero of these shifts is unsure by about that much, and those from the blank were mostly more negative than the measured ones. This layer's mean shift is negative from the blank and positive from the stack with no layer, so the calculation doesn't show which way it moves a threshold.", "threshold_shift_of_all_cells_V": {"mean": -0.188, "standard_error": 0.069, "cells": 127, "mean_from_the_stack_with_no_layer": 0.077}, "r2SCAN": {"vacuum_step_hafnia_less_silica_eV": 0.419, "slab_gap_eV": 2.924, "highest_filled_state_shares": {"O": 0.94, "Si": 0.0, "Hf": 0.01, "Ti": 0.0, "Dy": 0.04}, "lowest_empty_state_shares": {"O": 0.24, "Si": 0.02, "Hf": 0.01, "Ti": 0.73, "Dy": 0.0}, "threshold_shift_V": -1.303, "largest_force_left_eV_per_angstrom": 0.12, "dopants": {"Dy": {"effective_coordination_number": 4.8, "oxygen_bond_angstrom": 2.206, "share_of_its_oxygens_on_Si": 0.1, "share_of_its_oxygens_on_Hf": 0.75}, "Ti": {"effective_coordination_number": 3.49, "oxygen_bond_angstrom": 1.818, "share_of_its_oxygens_on_Si": 0.14, "share_of_its_oxygens_on_Hf": 0.71}}, "Si_O_Si_bridges": 47, "oxygens_on_one_Si": 2, "O_O_bonds": 0}, "structure_from_the_learned_potentials": {"cell_angstrom": [10.5, 10.5, 29.0], "elements": "O Si O O O O Si O O O Si O O Si O O Si Si Si O O Si O O O Si Si O Si O O O Si O O Si Si O O Si O Si O Si O O O O Si Si O O Si O O Si O O Si O O O O O O O Si O O O Si O O O Hf O O O O O Hf O O Hf O O Hf O O O Hf O O O Hf O O O Hf O Hf O O O O O O O O O O O Hf O O Hf Hf Hf O O Hf O O Hf Hf Hf Hf Hf Hf Hf O O O Hf Hf Hf O O O O O O Hf O O Ti O Dy Ti Dy Dy Dy O O O O O Dy O O O O O O Dy", "tags": "010010001011001101110100101100110100100110001000000100100001011101101111112212221112112212212112212111222112122222112122222121222111111121111212111111111111111111111", "positions_angstrom": [[7.891, 5.193, 6.261], [9.345, 1.71, 10.264], [6.822, 0.282, 7.991], [1.609, 0.13, 7.942], [1.769, 1.567, 10.255], [0.536, 1.276, 5.82], [8.693, 3.921, 6.926], [8.406, 7.182, 7.963], [3.294, 8.873, 12.433], [0.491, 7.145, 7.855], [8.856, 4.658, 10.042], [7.83, 1.725, 9.78], [2.058, 3.404, 5.312], [9.74, 7.282, 8.901], [9.683, 6.075, 10.048], [6.996, 8.813, 9.856], [4.563, 2.6, 8.2], [2.424, 7.94, 11.522], [3.269, 5.045, 11.44], [7.352, 4.925, 10.656], [5.439, 8.671, 7.694], [9.968, 9.273, 11.129], [3.94, 5.146, 5.173], [1.858, 6.798, 5.582], [3.105, 5.203, 9.826], [4.308, 0.776, 5.871], [6.067, 5.939, 10.875], [9.766, 0.457, 11.221], [6.03, 9.64, 8.845], [7.02, 7.79, 5.788], [6.174, 9.825, 12.167], [2.786, 2.606, 15.934], [7.302, 1.797, 8.257], [9.809, 8.743, 9.593], [4.41, 7.724, 5.427], [0.564, 7.515, 6.259], [7.087, 8.665, 11.477], [9.622, 7.086, 5.631], [4.414, 2.258, 5.123], [3.091, 2.175, 10.968], [9.525, 3.302, 10.863], [1.221, 1.483, 8.744], [6.127, 2.892, 8.298], [3.434, 6.524, 5.909], [4.986, 5.001, 11.756], [3.928, 3.719, 7.245], [5.436, 10.142, 5.514], [4.317, 1.161, 7.463], [8.194, 6.815, 6.382], [3.628, 3.622, 5.656], [8.135, 2.38, 6.973], [2.543, 6.344, 12.073], [0.884, 2.815, 6.241], [3.536, 6.479, 7.518], [10.124, 1.514, 8.888], [1.424, 10.497, 6.32], [8.848, 4.271, 8.486], [2.868, 0.084, 5.583], [5.616, 8.594, 6.078], [2.78, 3.541, 11.799], [0.703, 9.109, 6.001], [6.548, 7.167, 11.807], [6.232, 1.917, 11.82], [5.155, 0.043, 9.903], [10.112, 3.799, 6.152], [4.021, 2.592, 9.712], [3.688, 6.554, 9.121], [1.507, 2.741, 7.757], [5.294, 6.465, 9.558], [8.645, 8.758, 11.939], [5.401, 0.571, 11.44], [2.954, 7.785, 9.926], [7.828, 3.655, 13.726], [4.431, 8.938, 18.496], [10.034, 0.671, 22.348], [8.286, 10.055, 22.061], [6.474, 0.963, 20.213], [6.534, 9.733, 23.873], [8.285, 7.332, 21.869], [8.282, 2.082, 21.862], [1.302, 3.854, 15.854], [4.34, 0.439, 15.496], [6.533, 8.698, 20.125], [4.783, 8.586, 23.45], [8.257, 0.777, 18.205], [1.267, 1.212, 13.333], [1.283, 8.587, 23.454], [1.283, 4.809, 22.064], [7.641, 8.297, 17.78], [4.783, 10.056, 22.058], [8.283, 3.333, 23.448], [4.768, 1.172, 17.997], [8.284, 4.807, 22.061], [10.027, 3.341, 19.979], [8.147, 7.583, 19.822], [3.035, 2.04, 23.817], [3.038, 7.292, 23.826], [9.771, 8.083, 16.331], [6.534, 5.92, 22.352], [10.049, 6.143, 20.285], [1.086, 7.531, 19.801], [9.979, 2.726, 15.486], [4.781, 4.808, 22.062], [6.53, 7.292, 23.821], [6.533, 2.041, 23.815], [8.38, 3.614, 18.024], [10.073, 0.877, 20.174], [4.78, 7.333, 21.866], [6.512, 6.109, 20.154], [4.781, 2.082, 21.861], [10.03, 2.039, 23.82], [1.283, 10.057, 22.061], [3.033, 0.671, 22.346], [1.28, 7.335, 21.871], [3.051, 1.001, 20.218], [8.287, 2.153, 19.664], [8.285, 8.585, 23.452], [3.058, 5.012, 18.357], [3.032, 9.733, 23.874], [1.28, 2.084, 21.864], [4.782, 3.333, 23.447], [10.035, 9.732, 23.877], [10.031, 7.29, 23.83], [10.067, 4.798, 18.629], [10.033, 5.923, 22.355], [8.273, 3.723, 15.867], [1.282, 3.335, 23.45], [6.535, 0.67, 22.346], [3.032, 5.923, 22.354], [1.316, 2.161, 19.662], [8.377, 6.075, 18.473], [1.274, 0.955, 18.064], [3.042, 3.55, 19.815], [6.468, 4.848, 18.357], [4.878, 7.494, 19.746], [4.696, 2.296, 19.698], [6.533, 4.481, 23.875], [6.502, 3.418, 19.756], [1.538, 8.707, 18.242], [1.222, 3.673, 18.059], [3.02, 6.494, 20.12], [10.033, 4.48, 23.877], [4.757, 2.269, 16.107], [3.031, 4.481, 23.877], [9.897, 5.314, 16.495], [6.219, 3.415, 12.921], [4.83, 6.148, 18.248], [10.089, 10.112, 18.133], [8.449, 6.91, 16.788], [3.019, 10.236, 17.392], [10.411, 2.732, 13.303], [6.37, 10.127, 18.434], [5.085, 3.113, 14.139], [1.037, 4.325, 13.983], [7.199, 5.523, 16.301], [1.172, 6.171, 18.379], [2.526, 5.428, 16.404], [2.808, 10.414, 13.942], [9.844, 8.642, 19.728], [0.861, 8.583, 11.599], [2.174, 9.156, 15.619], [6.758, 2.572, 16.194], [3.866, 1.053, 11.88], [4.727, 3.725, 17.839], [1.31, 7.347, 16.359]]}, "structure_after_r2SCAN": {"cell_angstrom": [10.5, 10.5, 29.0], "elements": "O Si O O O O Si O O O Si O O Si O O Si Si Si O O Si O O O Si Si O Si O O O Si O O Si Si O O Si O Si O Si O O O O Si Si O O Si O O Si O O Si O O O O O O O Si O O O Si O O O Hf O O O O O Hf O O Hf O O Hf O O O Hf O O O Hf O O O Hf O Hf O O O O O O O O O O O Hf O O Hf Hf Hf O O Hf O O Hf Hf Hf Hf Hf Hf Hf O O O Hf Hf Hf O O O O O O Hf O O Ti O Dy Ti Dy Dy Dy O O O O O Dy O O O O O O Dy", "tags": "010010001011001101110100101100110100100110001000000100100001011101101111112212221112112212212112212111222112122222112122222121222111111121111212111111111111111111111", "positions_angstrom": [[7.891, 5.193, 6.261], [9.35, 1.711, 10.241], [6.822, 0.282, 7.991], [1.609, 0.13, 7.942], [1.742, 1.576, 10.248], [0.536, 1.276, 5.82], [8.693, 3.921, 6.926], [8.406, 7.182, 7.963], [3.308, 8.881, 12.391], [0.491, 7.145, 7.855], [8.865, 4.662, 10.039], [7.833, 1.734, 9.771], [2.058, 3.404, 5.312], [9.74, 7.282, 8.901], [9.7, 6.074, 10.038], [7.011, 8.823, 9.847], [4.563, 2.6, 8.2], [2.431, 7.946, 11.499], [3.258, 5.046, 11.413], [7.35, 4.944, 10.601], [5.439, 8.671, 7.694], [9.967, 9.27, 11.123], [3.94, 5.146, 5.173], [1.858, 6.798, 5.582], [3.1, 5.199, 9.798], [4.308, 0.776, 5.871], [6.074, 5.948, 10.845], [9.735, 0.443, 11.184], [6.03, 9.64, 8.845], [7.02, 7.79, 5.788], [6.162, 9.815, 12.152], [2.47, 2.796, 15.802], [7.302, 1.797, 8.257], [9.808, 8.742, 9.584], [4.41, 7.724, 5.427], [0.564, 7.515, 6.259], [7.089, 8.666, 11.471], [9.622, 7.086, 5.631], [4.414, 2.258, 5.123], [3.055, 2.172, 10.978], [9.519, 3.301, 10.84], [1.221, 1.483, 8.744], [6.127, 2.892, 8.298], [3.434, 6.524, 5.909], [4.98, 5.01, 11.702], [3.928, 3.719, 7.245], [5.436, 10.142, 5.514], [4.317, 1.161, 7.463], [8.194, 6.815, 6.382], [3.628, 3.622, 5.656], [8.135, 2.38, 6.973], [2.546, 6.351, 12.034], [0.884, 2.815, 6.241], [3.536, 6.479, 7.518], [10.119, 1.511, 8.859], [1.424, 10.497, 6.32], [8.848, 4.271, 8.486], [2.868, 0.084, 5.583], [5.616, 8.594, 6.078], [2.786, 3.554, 11.782], [0.703, 9.109, 6.001], [6.547, 7.165, 11.787], [6.182, 1.895, 11.748], [5.112, 0.001, 9.884], [10.112, 3.799, 6.152], [3.992, 2.574, 9.7], [3.686, 6.554, 9.117], [1.507, 2.741, 7.757], [5.294, 6.471, 9.531], [8.647, 8.747, 11.93], [5.361, 0.542, 11.421], [2.946, 7.789, 9.898], [7.637, 3.71, 13.616], [4.043, 9.182, 18.342], [9.66, 0.936, 22.163], [7.912, 10.32, 21.876], [6.092, 1.209, 20.018], [6.16, 9.998, 23.688], [7.911, 7.596, 21.684], [7.907, 2.346, 21.677], [0.97, 4.042, 15.717], [4.104, 0.608, 15.4], [6.194, 8.934, 19.868], [4.409, 8.85, 23.265], [7.877, 1.067, 18.043], [1.2, 1.283, 13.109], [0.908, 8.852, 23.269], [0.908, 5.073, 21.879], [7.44, 8.604, 17.531], [4.409, 10.321, 21.874], [7.908, 3.597, 23.263], [4.405, 1.405, 17.846], [7.91, 5.071, 21.876], [9.671, 3.597, 19.82], [7.813, 7.815, 19.616], [2.66, 2.305, 23.632], [2.664, 7.556, 23.641], [9.409, 8.007, 15.762], [6.159, 6.185, 22.168], [9.682, 6.398, 20.086], [0.717, 7.773, 19.614], [9.697, 2.776, 15.401], [4.407, 5.073, 21.877], [6.156, 7.557, 23.636], [6.158, 2.305, 23.63], [8.02, 3.855, 17.895], [9.704, 1.135, 19.994], [4.405, 7.597, 21.681], [6.172, 6.357, 19.946], [4.407, 2.346, 21.676], [9.655, 2.304, 23.635], [0.908, 10.322, 21.876], [2.658, 0.936, 22.162], [0.906, 7.599, 21.686], [2.681, 1.249, 20.031], [7.897, 2.423, 19.505], [7.91, 8.849, 23.267], [2.705, 5.261, 18.191], [2.658, 9.998, 23.689], [0.905, 2.349, 21.679], [4.408, 3.597, 23.262], [9.661, 9.996, 23.692], [9.656, 7.554, 23.645], [9.715, 5.033, 18.457], [9.658, 6.187, 22.17], [8.021, 3.879, 15.758], [0.907, 3.6, 23.265], [6.161, 0.934, 22.161], [2.658, 6.188, 22.169], [0.973, 2.441, 19.502], [8.043, 6.33, 18.236], [0.915, 1.229, 17.915], [2.7, 3.818, 19.661], [6.109, 5.079, 18.162], [4.527, 7.733, 19.563], [4.339, 2.535, 19.541], [6.158, 4.746, 23.69], [6.126, 3.678, 19.58], [1.1, 8.967, 18.029], [0.901, 3.921, 17.917], [2.652, 6.741, 19.911], [9.658, 4.745, 23.692], [4.439, 2.469, 15.99], [2.657, 4.746, 23.692], [9.572, 5.347, 16.32], [6.06, 3.423, 12.819], [4.487, 6.398, 18.048], [9.719, 10.435, 18.1], [8.069, 7.129, 16.517], [2.64, 10.489, 17.266], [10.173, 2.655, 13.273], [6.023, 10.366, 18.221], [4.84, 3.164, 13.956], [0.719, 4.334, 13.796], [6.886, 5.705, 16.07], [0.798, 6.426, 18.172], [2.166, 5.645, 16.213], [2.689, 10.479, 13.836], [9.495, 8.896, 19.613], [0.864, 8.581, 11.581], [1.899, 9.354, 15.47], [6.421, 2.83, 16.103], [3.83, 1.026, 11.842], [4.364, 3.967, 17.664], [0.976, 7.575, 16.186]]}, "notes_on_the_results": {"known_limit": "Where our DFT code holds a lanthanide's 4f shell in the core, it uses pslibrary's PAW files with an added f projector. That projector was set by agreement with VASP, so a repeat in VASP isn't wholly independent. "}, "run_times": ["melt and quench of 2 cells with the learned potential PET-MAD, 64 runs (165 atoms): 1,990 to 5,839 s each on 4 vCPUs (AMD EPYC, Intel Xeon).", "r²SCAN relaxation in our DFT code, 128 runs (165 atoms): 114 to 1,464 s each on 16 vCPUs (AMD EPYC, Intel Xeon).", "HSE06 single point in our DFT code, 4 runs (165 atoms): 517 to 882 s each on 16 vCPUs (AMD EPYC)."]}